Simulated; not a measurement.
{"formula": "C11H7N", "space_group": "P2_1", "property": "orbital make-up of the electronic states", "method": {"name": "r²SCAN+rVV10, with Löwdin's projections of the states", "program": "our DFT code", "known_error": "In our tests on 61 crystals, our DFT code and VASP agreed within 0.05 eV on a centre and 1 point on a share nine times in ten, but another choice of orbitals often changes a share by 10 to 60% of itself, and typically moves a centre by 0.1 eV, or by 0.3 for an early metal's d and 0.7 for a metal's p."}, "notes": ["Our DFT code projects the states on free atoms' orbitals, made orthogonal by Löwdin's method, and our own script averages over energy, so counts and shares are approximate.", "A shell's centre is the mean energy of the middle 80% of its filled states, over all its element's atoms, and its marks are the means around their 10% and 90% points. Its count includes its share of the bonds, so a formally empty shell has one too.", "What a shell has below the lowest energy that is counted, as in the 2s bands of N, O and F, is left out, so its count can be short.", "Energies are from the valence-band top, and states are counted down to −12 eV. A shell may have gaps between its marks, so its centre is a mean and needn't be a level. Weight in a distant band can pull a mark far out, and the centre too.", "The shares of the highest filled and the lowest empty state are means over any states that are degenerate with them. Those within 0.3 eV can differ, since a flatter band nearby can outweigh that state.", "The rest of the states lies in shells that aren't named, such as most elements' outer s, or in no orbital, as between the atoms.", "The remaining notes are on the crystal's structure and ground state.", "In a crystal of molecules, the gap in r²SCAN+rVV10 was typically 35 to 45% narrower than by G₀W₀ in our tests."], "structure": {"cell": {"a": 3.836, "b": 13.441, "c": 7.294, "beta": 100.04}, "sites": [["C", "2a", -0.0007, 0, 0.2441], ["C", "2a", 0.0345, 0.5451, 0.0794], ["C", "2a", 0.0304, 0.1117, 0.7826], ["C", "2a", 0.0834, 0.0665, 0.1067], ["C", "2a", 0.211, 0.1988, 0.831], ["C", "2a", 0.2764, 0.1554, 0.162], ["C", "2a", 0.3389, 0.2224, 0.0195], ["C", "2a", 0.3552, 0.8334, 0.7446], ["C", "2a", 0.4037, 0.1794, 0.3498], ["C", "2a", 0.4175, 0.7669, 0.6047], ["C", "2a", 0.4723, 0.8113, 0.9287], ["H", "2a", 0.0666, 0.5937, 0.3622], ["H", "2a", 0.1821, 0.4773, 0.1175], ["H", "2a", 0.2104, 0.9012, 0.7034], ["H", "2a", 0.2564, 0.2516, 0.7251], ["H", "2a", 0.3204, 0.7863, 0.4607], ["H", "2a", 0.358, 0.1278, 0.4574], ["H", "2a", 0.4229, 0.8614, 0.0383], ["N", "2a", 0.0775, 0.4465, 0.6448]], "relaxed_in": "r²SCAN+rVV10", "starting_structure": "a measured one from the Crystallography Open Database"}, "values": {"filled_shells": {"C 2p": {"electrons_per_atom": 2.8, "centre_eV": -4.83, "lower_mark_eV": -9.7, "upper_mark_eV": -1.2}, "H 1s": {"electrons_per_atom": 0.7, "centre_eV": -5.84, "lower_mark_eV": -9.9, "upper_mark_eV": -3.0}, "N 2p": {"electrons_per_atom": 3.5, "centre_eV": -3.4, "lower_mark_eV": -4.4, "upper_mark_eV": -2.0}}, "shares_within_0.3_eV_of_the_valence_band_top_percent": {"C 2p": 93, "N 2p": 7, "the rest": 1}, "shares_within_0.3_eV_of_the_conduction_band_bottom_percent": {"C 2p": 87, "N 2p": 10, "the rest": 3}, "shares_of_the_highest_filled_state_percent": {"C 2p": 92, "N 2p": 7, "the rest": 1}, "shares_of_the_lowest_empty_state_percent": {"C 2p": 87, "N 2p": 10, "the rest": 3}}, "ground_state": {"method": "r²SCAN+rVV10", "program": "our DFT code", "energy_above_hull_meV_per_atom": 208, "magnetic_order": "none"}, "run_times": {"this_property": ["Our DFT code, r²SCAN+rVV10 single point with density of states (38 atoms, 84 k-points, 600-point k-mesh for the density of states): 65 s on 16 vCPUs (AMD EPYC)."]}}